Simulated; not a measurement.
{"step": "MoO(OH)F2* → MoO2F2* + H*", "face": "Mo(110)", "about": "Part of a network of reactions for the thermal atomic layer deposition of Mo on itself. The slab was cut from the crystal at rev-vdW-DF2's lattice (a = 3.149 Å), and is 6.7 Å thick, with its lowest 50% of atoms held. In rev-vdW-DF2's tests of this slab with Cl, CO and an adatom, a finer k-mesh than the energies' moved an energy of adsorption by up to 0.03 eV (1.5%), a wider cell (where the site was the same) by 0.02 eV (0.8%), and more held layers by 0.02 eV (0.9%), where the percentages are of those energies' mean size. ", "method": "Plane-wave PAW DFT in our DFT code. rev-vdW-DF2 made the structures and vibrations, from starts that learned potentials proposed, and r²SCAN+rVV10, optB88-vdW and RPBE are single points on those structures. optB88-vdW is close kin to rev-vdW-DF2, so their agreement shows little, and RPBE has no dispersion, so it binds large fragments too weakly. A star marks what is adsorbed. Each fragment is alone in its cell on a clean face, where a film that grows is crowded and rough. Energies are electronic, with no zero-point energy unless they say so. The slab is Mo64, with its lowest 32 atoms held, in a cell of 1.12 nm² by 22.5 Å, with a dipole correction. Its k-mesh is 2×2 shifted for structures and 3×3 for energies, which are extrapolated from a Gaussian smearing of 0.2 eV. Each energy had a search for lower electronic states. rev-vdW-DF2's also tested for a magnet, and the other methods have spin only where it found one. Wavenumbers are with the slab held still, so by the reduced mass the stretch of a bond to one of its atoms is too low, by up to about half where that atom is much the lighter. Reactants and products are each at their lowest found, and apart, from runs that aren't among those timed here. For a metal complex that any cycle doses, a whole silane, H2, O2, O3 and N2O, that is only among the forms in which it lands from the gas. Atoms count as bonded within 1.22 times the sum of their covalent radii plus 0.1 Å, and hollows of different stacking aren't told apart.", "search": "The learned potential PET-MAD began 18 scans and 40 guesses with the bonds half made, and refined the lowest, which it also tried at 24 other places. Another learned potential climbed from 32 copies of the lowest tops. DFT tried 2 of the lowest paths, and a lower one may exist. Moves between sites and conformers are taken to be faster than the step. One calculator jumped between all these structures, which is the likely cause of any warning on its trajectory's energy.", "known_errors": ["Against 15 barriers of small molecules on Ru, Rh, Ir and NiAl, derived from measurements (three are those of functionals that match molecular beams, one of them RPBE), the mean absolute error was 0.41 eV (46% of the mean size) in rev-vdW-DF2, 0.50 (55%) in r²SCAN+rVV10, 0.35 (39%) in optB88-vdW and 0.16 (18%) in RPBE. On average rev-vdW-DF2 put the 7 from the gas 0.56 eV (77%) too low, the 5 splittings on the surface 0.29 eV (31%) too low and the 3 recombinations 0.28 eV (22%) too high. In rev-vdW-DF2, 29 differences between them of over 0.2 eV (0.87 on average) were 58% off, and 86% had the right sign. So rev-vdW-DF2 missed our pass mark (0.2 eV and 25%, with differences under 50% off and 85% right in sign). RPBE met it. Trends between faces are barely tested. No measured case had a halogen, a precursor or a large ligand, or was on Mo or a silicide.", "In all 26 whole reactions that were checked against tabulated enthalpies (of metal halides, carbonyls and RuO₄), all four methods put the way from the gaseous precursor to the film too far uphill, by a mean 1.6 to 1.9 eV a molecule (47% to 57% of the mean size). Their spread doesn't show this error, and how it's shared among the steps is unknown.", "A random 162 steps were searched again on PET-MAD alone, about three times as hard and from another seed. In rev-vdW-DF2 its top was over 0.1 eV lower (about 14% of a typical barrier) in 24, and that much higher in 11. Only 10 of the lower ones were converged saddles that lead to the products, and those were at most 0.5 eV lower.", "As a test of the program alone, VASP made r²SCAN+rVV10 single points on the same structures for 1099 steps of smaller fragments without spin. Its barriers differed from our DFT code's by a mean 0.004 eV (0.6% of their mean size), and by at most 0.03."], "outcome": "The top is a saddle that was converged on DFT's forces, with a negative curvature along its mode. DFT relaxations from its two sides gave the structures before and after it. Those could stop at 0.05 eV/Å, so either may be a shelf and no true minimum.", "top_above_the_reactants_eV": {"rev-vdW-DF2": 0.75, "r²SCAN+rVV10": 0.78, "optB88-vdW": 0.81, "RPBE": 0.86, "range": "0.11 eV, 14% of their mean size (0.06 eV without RPBE)"}, "reaction_energy_eV": {"rev-vdW-DF2": -1.0, "r²SCAN+rVV10": -1.05, "optB88-vdW": -0.97, "RPBE": -0.97, "range": "0.08 eV, 8% of their mean size (0.08 eV without RPBE)", "signs": "agree"}, "rates": {"about": "By transition-state theory, at kT/h over the highest in free energy of the top and the two sides, with no tunnelling, diffusion or count of equivalent paths. Where two fragments meet, a constant is per site, and is to be multiplied by both coverages. The adsorbate's atoms vibrate harmonically on a rigid slab, with imaginary modes and those under 50 cm⁻¹ raised to that, which understates the entropy of what is loosely bound.", "°C": [200, 300, 400], "forward": {"rev-vdW-DF2_zero_point_change_to_the_top_eV": -0.19, "rev-vdW-DF2_prefactor_over_the_top_at_300_°C_per_s": "1.0e+13", "log10_rate_constant_per_s": {"rev-vdW-DF2": [7.0, 8.1, 8.9], "r²SCAN+rVV10": [6.7, 7.8, 8.7], "optB88-vdW": [6.4, 7.6, 8.4], "RPBE": [5.8, 7.1, 8.1], "range": [1.2, 1.0, 0.8], "range_without_RPBE": [0.6, 0.5, 0.5]}}, "backward": {"rev-vdW-DF2_zero_point_change_to_the_top_eV": -0.06, "rev-vdW-DF2_prefactor_over_the_top_at_300_°C_per_s": "9.9e+12", "log10_rate_constant_per_s": {"rev-vdW-DF2": [-5.1, -1.9, 0.4], "r²SCAN+rVV10": [-6.0, -2.6, -0.2], "optB88-vdW": [-5.4, -2.1, 0.2], "RPBE": [-5.9, -2.5, -0.2], "range": [0.9, 0.7, 0.6], "range_without_RPBE": [0.9, 0.7, 0.6]}}}, "in_rev-vdW-DF2": {"apart": {"MoO(OH)F2*": "Mo to 4 Mo; F to 1 Mo; O to 1 Mo; O to 3 Mo", "MoO2F2*": "Mo to 4 Mo; O to 3 Mo (×2)", "H*": "H to 3 Mo"}, "along_the_path": {"before": {"eV_against_the_top_on_the_structures_mesh": -0.67, "parting_O4–H5_Å": 0.98, "bonded": "Mo to 3 Mo; F to 1 Mo; O to 2 Mo; O to 3 Mo"}, "top": {"eV_against_the_top_on_the_structures_mesh": 0.0, "parting_O4–H5_Å": 1.28, "bonded": "Mo to 3 Mo; F to 1 Mo; O to 2 Mo; H to 1 Mo; O to 3 Mo"}, "after": {"eV_against_the_top_on_the_structures_mesh": -1.31, "parting_O4–H5_Å": 2.46, "bonded": "Mo to 3 Mo; F to 1 Mo; O to 2 Mo; H to 3 Mo; O to 3 Mo"}}, "at_the_top": {"bonds_to_the_slab_Å": {"Mo1–Mo(s)": [2.39, 2.7, 2.93], "F3–Mo(s)": [2.25], "O4–Mo(s)": [2.18, 2.2], "H5–Mo(s)": [2.01], "O6–Mo(s)": [2.05, 2.15, 2.2]}, "own_bonds_Å": {"Mo1–F2": 1.88, "Mo1–F3": 2.08, "Mo1–O4": 2.09, "Mo1–O6": 2.04}, "bader_charge_e": -1.88, "bader_charges_e": {"Mo1": 1.49, "F2": -0.62, "F3": -0.7, "O4": -1.05, "H5": 0.12, "O6": -1.12}, "work_function_eV": {"clean": 4.84, "with_it": 5.29}, "d_band_centre_of_the_bonded_atoms_when_clean_eV": -0.21, "largest_move_of_a_slab_atom_Å": 0.21, "wavenumbers_cm-1": "1459i 78 95 136 156 156 203 224 279 313 354 411 428 454 544 623 723 1164", "structure_Å": "Mo1 0.00 0.00 2.03; F2 -0.97 0.85 3.40; F3 -0.83 -1.88 2.32; O4 1.36 1.57 1.79; H5 2.59 1.38 1.50; O6 1.42 -1.30 1.35; Mo(s) 1.74 0.35 -0.01; Mo(s) -0.19 -2.29 0.21; Mo(s) -1.18 0.32 -0.03; Mo(s) 0.69 2.84 0.14; Mo(s) 2.64 -2.30 0.04"}}, "run_times": ["a search for a fragment's poses with the learned potential PET-MAD (70 atoms): 404 s on 16 vCPUs (AMD EPYC).", "a search for a step's saddles with the learned potential PET-MAD (70 atoms): 649 s on 16 vCPUs (AMD EPYC).", "rev-vdW-DF2 search for a saddle and its ends in our DFT code, with the learned potential PET-MAD choosing the steps, 2 runs (70 atoms): 605 to 912 s each on 16 vCPUs (AMD EPYC).", "rev-vdW-DF2 relaxation of a slab in our DFT code (64 atoms): 29 s on 16 vCPUs (AMD EPYC).", "rev-vdW-DF2 single point on a slab in our DFT code, with a search for lower electronic states, 3 runs (64 to 70 atoms): 19 to 373 s each on 16 vCPUs (AMD EPYC).", "r²SCAN+rVV10 single point on a slab in our DFT code, with a search for lower electronic states, 2 runs (64 to 70 atoms): 123 to 205 s each on 16 vCPUs (AMD EPYC).", "optB88-vdW single point on a slab in our DFT code, with a search for lower electronic states, 2 runs (64 to 70 atoms): 37 to 62 s each on 16 vCPUs (AMD EPYC).", "RPBE single point on a slab in our DFT code, with a search for lower electronic states, 2 runs (64 to 70 atoms): 32 to 53 s each on 16 vCPUs (AMD EPYC).", "searches for saddles and their ends with a learned potential, and not DFT (70 atoms): 11 s on one shared H100.", "rev-vdW-DF2 force constants of an adsorbate by finite differences in our DFT code (70 atoms): 536 s on 16 vCPUs (AMD EPYC)."]}